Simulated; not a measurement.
{"formula": "TiTaW4", "space_group": "Cmmm", "property": "relaxed structure and formation energy", "method": {"name": "r²SCAN", "program": "our DFT code", "known_error": "On alloys and other crystals with few anions or none in our tests, it missed measured formation enthalpies by 0.05 eV per atom and volumes by 1.5% on average. Its competing phases and elements may have used any of our builds. Put on one zero, their energies agreed within 0.13 meV per atom in nine of ten, but about one magnetic run in fifty ended in another state."}, "notes": ["A learned potential took the relaxation's first steps, and DFT finished it. No distortion of lower symmetry was looked for, except any that an order of spins or orbitals brings, so the crystal may be unstable against one.", "The values with spin–orbit coupling rest on a further run, with no atom moved. All the others leave it out. In our tests on six compounds, our DFT code and VASP differed by 0.01 eV per atom on average in the coupling's effect on the formation energy.", "The hull is built from a list of measured and predicted phases of these elements, in the same method. Most of those were relaxed by a learned potential and then loosely by DFT, which in a few left the potential's cell as it was.", "In our tests the cohesive energies of 22 transition metals missed by 0.4 eV per atom on average, and a compound carries its elements' errors in proportion.", "The states at the Fermi level are averaged over about 0.1 eV.", "A label such as W1 counts that element's sites, in the structure's order.", "The formation energy is relative to ω-Ti (lower in r²SCAN than its usual form), bcc Ta and bcc W.", "Our list of phases has no other structure of this formula, so none was compared."], "values": {"formation_energy_eV_per_atom": -0.081, "energy_above_hull_meV_per_atom": 14, "cohesive_energy_eV_per_atom": 7.5, "band_gap_eV": 0.0, "states_at_fermi_level_per_eV_per_atom": 0.67, "unenhanced_sommerfeld_coefficient_mJ_per_K2_per_mol_of_atoms": 1.57, "density_g_per_cm3": 16.48, "volume_Å3_per_atom": 16.19, "magnetic_order": "none", "formation_energy_with_spin_orbit_eV_per_atom": -0.07, "band_gap_with_spin_orbit_eV": 0.0, "states_at_fermi_level_with_spin_orbit_per_eV_per_atom": 0.63, "dimensions_of_bonding": 3, "is_polar": false, "nearest_neighbours_Å": {"W–W": 2.69, "Ta–W": 2.78, "Ti–W": 2.79}, "neighbours": {"Ti": "10 W (8 at 2.79 and 2 at 3.16 Å) and 4 Ta at 3.17 Å", "Ta": "10 W (4 at 2.78, 4 at 2.80 and 2 at 3.18 Å) and 4 Ti at 3.17 Å", "W1": "9 W (4 at 2.69 to 2.70 and 5 at 3.17 to 3.34 Å), 3 Ti (2 at 2.79 and 1 at 3.16 Å) and 2 Ta at 2.80 Å", "W2": "9 W (4 at 2.70 to 2.71 and 5 at 3.17 to 3.30 Å), 3 Ta (2 at 2.78 and 1 at 3.18 Å) and 2 Ti at 2.79 Å"}, "lowest_mixture_of_other_formulas": [{"formula": "TaW2", "space_group": "I4/mmm", "share_of_atoms": 0.5, "formation_energy_eV_per_atom": -0.119, "structure_is_from": "OQMD"}, {"formula": "TiW4", "space_group": "R-3m", "share_of_atoms": 0.417, "formation_energy_eV_per_atom": -0.085, "structure_is_from": "our own calculations"}, {"formula": "Ti", "share_of_atoms": 0.083}], "energy_above_that_mixture_meV_per_atom": 14}, "structure": {"cell": {"a": 4.483, "b": 9.654, "c": 4.49}, "sites": [["Ti", "2a", 0, 0, 0], ["Ta", "2c", 0.5, 0, 0.5], ["W", "4i", 0, 0.3271, 0], ["W", "4j", 0, 0.171, 0.5]], "relaxed_in": "r²SCAN", "before_relaxation": {"source": "a calculated one from the Alexandria database", "space_group": "Cmmm", "cell": {"a": 4.496, "b": 9.69, "c": 4.522}, "sites": [["Ti", "2a", 0, 0, 0], ["Ta", "2c", 0.5, 0, 0.5], ["W", "4i", 0, 0.3277, 0], ["W", "4j", 0, 0.1705, 0.5]]}}, "notes_on_the_results": {"notes": ["The relaxed crystal is itself among the listed phases, one from Alexandria.", "No lower state came from starting with parallel or opposed spins."]}, "run_times": {"relaxation_and_ground_state": ["The learned potential PET-MAD, first guess at the structure, which DFT may not use (6 atoms): 15 s on 4 vCPUs (AMD EPYC).", "Our DFT code, r²SCAN single point, 11 runs: from 8 s (6 atoms, 320 k-points, light settings) to 26 s (12 atoms, 160 k-points, spin-polarised, light settings) on 4 vCPUs (AMD EPYC), summing to 2.4 min.", "Our DFT code, r²SCAN single point, 2 runs (12 atoms, 192 k-points, spin-polarised, light settings): 10 to 12 s each on 16 vCPUs (AMD EPYC).", "Our DFT code, r²SCAN relaxation (6 atoms, 420 k-points, 6 steps): 18 s on 4 vCPUs (AMD EPYC).", "Our DFT code, r²SCAN relaxation (6 atoms, 900 k-points, 5 steps): 13 s on 16 vCPUs (AMD EPYC).", "Our DFT code, r²SCAN single point with band energies (6 atoms, 480 k-points, bands at 382 k-points): 8 s on 16 vCPUs (AMD EPYC).", "Our DFT code, r²SCAN single point with density of states (6 atoms, 300 k-points, 2,400-point k-mesh for the density of states): 14 s on 4 vCPUs (AMD EPYC).", "Our DFT code, r²SCAN+SOC single point with density of states (6 atoms, 300 k-points, 2,400-point k-mesh for the density of states): 20 s on 16 vCPUs (AMD EPYC).", "Together these used 30 vCPU-minutes."]}}